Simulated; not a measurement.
{"formula": "KAl2(PO4)2F·4H2O", "space_group": "Pba2", "property": "Seebeck coefficient against doping and temperature", "of": {"carriers": "electrons"}, "method": {"name": "Boltzmann equation at a constant relaxation time, on r²SCAN's bands with spin–orbit coupling and without rVV10", "program": "The DFT code and BoltzTraP2 26.3.1", "known_error": "In our only tests with gaps over 1 eV in r²SCAN, on three oxides and TiCoSb, whose gaps reach 2.2 eV, it fell short of all 14 measured coefficients, typically by a third. Our checks add no k-points between the lines that a note describes, so a value can occasionally be off by several times what they show, above all where many bands cross near an edge, as in a supercell."}, "notes": ["Each mass is that of one parabolic band with as many electrons and the same conductivity or Seebeck coefficient.", "The values without an axis are for grains of all orientations side by side.", "While one sign of carrier conducts, the coefficient depends on how the relaxation time changes with energy, and not on its length. The second set of values has scattering in proportion to the density of states, which in doped crystals missed measurements by more, nearly always falling short, and sometimes had the wrong sign.", "The highest power factor is sought among the dopings of 10¹⁷ to 10²¹ per cm³ that give the coefficient the carriers' own sign, and leave the Fermi level within 0.5 eV of the gap.", "Doping only moves the Fermi level in the static crystal's bands, which is crude at 10²¹ per cm³. Phonon drag and polarons are left out, and whether the crystal can be so doped or so heated isn't calculated.", "The remaining notes are on the crystal's structure and ground state.", "The gap in r²SCAN+rVV10 is typically 20 to 30% too narrow, by our tests."], "values": {"net_doping_per_cm3": [1e+18, 1e+19, 1e+20, 1e+21], "seebeck_coefficient_microvolt_per_K": {"300 K": [-417, -225, -74, null], "600 K": [-507, -311, -134, null], "900 K": [-561, -364, -178, null]}, "seebeck_coefficient_with_scattering_by_density_of_states_microvolt_per_K": {"300 K": [-372, -184, -48, null], "600 K": [-460, -265, -95, null], "900 K": [-511, -314, -133, null]}, "seebeck_coefficient_by_axis_microvolt_per_K": {"a": {"300 K": [-418, -226, -73, null], "600 K": [-507, -310, -132, null], "900 K": [-561, -364, -178, null]}, "b": {"300 K": [null, null, -75, null], "600 K": [-507, -311, -134, null], "900 K": [-561, -364, -178, null]}, "c": {"300 K": [-416, -225, -75, null], "600 K": [-507, -311, -134, null], "900 K": [-561, -364, -178, null]}}, "conductivity_over_relaxation_time_1e18_per_ohm_m_s": {"300 K": [0.05, 0.5, 4.9, null], "600 K": [0.049, 0.49, 4.7, null], "900 K": [0.048, 0.47, 4.6, null]}, "conductivity_over_relaxation_time_by_axis_1e18_per_ohm_m_s": {"a": {"300 K": [0.049, 0.49, 4.8, null], "600 K": [0.048, 0.48, 4.7, null], "900 K": [0.047, 0.47, 4.6, null]}, "b": {"300 K": [null, null, 4.9, null], "600 K": [0.049, 0.49, 4.8, null], "900 K": [0.048, 0.48, 4.7, null]}, "c": {"300 K": [0.051, 0.51, 4.9, null], "600 K": [0.049, 0.49, 4.8, null], "900 K": [0.048, 0.48, 4.7, null]}}, "fermi_level_above_the_conduction_band_bottom_eV": {"300 K": [-0.06, 0.01, 0.14, null], "600 K": [-0.17, -0.05, 0.12, null], "900 K": [-0.31, -0.13, 0.09, null]}, "conductivity_mass_in_electron_masses": {"300 K": [0.56, 0.56, 0.58, null], "600 K": [0.58, 0.58, 0.59, null], "900 K": [0.59, 0.59, 0.61, null]}, "seebeck_mass_in_electron_masses": {"300 K": [0.55, 0.55, 0.55, null], "600 K": [0.55, 0.56, 0.56, null], "900 K": [0.56, 0.56, 0.57, null]}, "highest_power_factor_over_relaxation_time_1e10_W_per_m_K2_s": {"300 K": 3.1, "600 K": 8.5, "900 K": 16}, "doping_at_that_power_factor_per_cm3": {"300 K": 4e+19, "600 K": 1e+20, "900 K": 2e+20}, "seebeck_coefficient_at_that_power_factor_microvolt_per_K": {"300 K": -130, "600 K": -131, "900 K": -131}, "gap_of_these_bands_eV": 5.88}, "structure": {"cell": {"a": 9.249, "b": 9.712, "c": 5.474}, "sites": [["K", "2a", 0, 0, 0.0011], ["Al", "4c", 0.1431, 0.3906, 0.0464], ["H", "4c", 0.0178, 0.729, 0.3637], ["H", "4c", 0.1468, 0.227, 0.4006], ["H", "4c", 0.2156, 0.8845, 0.4404], ["H", "4c", 0.2252, 0.5392, 0.4109], ["P", "4c", 0.1452, 0.6764, 0.7939], ["O", "4c", 0.0204, 0.324, 0.8133], ["O", "4c", 0.0725, 0.248, 0.2761], ["O", "4c", 0.1846, 0.7091, 0.5266], ["O", "4c", 0.2105, 0.536, 0.8614], ["O", "4c", 0.2021, 0.7864, 0.9693], ["O", "4c", 0.2369, 0.9585, 0.3227], ["F", "2b", 0, 0.5, 0.1803]], "relaxed_in": "r²SCAN+rVV10", "starting_structure": "a measured one from the Crystallography Open Database"}, "ground_state": {"method": "r²SCAN+rVV10", "program": "dft", "energy_above_hull_meV_per_atom": 0, "magnetic_order": "none"}, "notes_on_the_results": {"notes": ["The bands have a gap of 5.88 eV, against a gap of 5.88 eV without spin–orbit coupling. Without spin–orbit coupling the ground state has a narrower gap, of 5.73 eV, but these bands' own was kept.", "Within 0.3 eV of their bottom, the conduction bands have minima at Γ (one valley).", "The sums count the calculated bands' states within 1.2 eV of the band edges, with BoltzTraP2's limit on the Fermi function's argument (fd._FD_XMAX) set to 60. For the second set, our script finds the mean squared velocity at each energy in bins of 0.005 meV, on up to eight randomly shifted k-meshes.", "BoltzTraP2 interpolated the bands from 269 k-points that symmetry leaves distinct, and misses further points near the edges by about 1 meV. The crystal's lattice planes lie up to 9.7 Å apart, so each k-point near a band edge was put on a line of 12 across the zone, at right angles to those planes. As a check, the sums were repeated with lines of half as many, and with a Fourier series that is smoother from one line to the next, each time with other random shifts. That changes the given tables of Seebeck coefficients and conductivities by 5% or less, with a coefficient's size taken as at least 86 μV/K and at most 500. Any that it changes by over 5%, or doesn't give, is null, as is an axis's coefficient wherever its conductivity is. So is any mass or power factor that rests on one, or itself changes by over 10%, or whose best doping isn't settled.", "A Seebeck coefficient is also null where the Fermi level would lie over 0.5 eV beyond the gap, which wasn't calculated."]}, "run_times": {"this_property": ["r²SCAN single point (52 atoms, 24 k-points): 34 s on 4 vCPUs (AMD EPYC).", "r²SCAN single point (52 atoms, 90 k-points): 51 s on 16 vCPUs (Intel Xeon).", "r²SCAN single point with band energies, 2 runs (52 atoms, 24 k-points): 20 s (bands at 12 k-points) and 35 s (bands at 59 k-points) on 16 vCPUs (AMD EPYC).", "r²SCAN+SOC single point with band energies, 3 runs (52 atoms, 24 k-points): from 1.8 min (bands at 24 k-points) to 2.7 min (bands at 73 k-points) on 16 vCPUs (Intel Xeon), summing to 6.8 min.", "r²SCAN+SOC single point with band energies, 2 runs (52 atoms, 24 k-points): 4.4 min (bands at 96 k-points) and 7.1 min (bands at 97 k-points) on 16 vCPUs (Intel Xeon).", "BoltzTraP2, band interpolation and Boltzmann transport, 3 runs (52 atoms, 28 bands): from 27 s to 28 s (both of those: 269 irreducible k-points) on 4 vCPUs (AMD EPYC), summing to 82 s.", "BoltzTraP2, band interpolation and search for valleys (52 atoms, 28 bands, 82 irreducible k-points): 2 s on 4 vCPUs (Intel Xeon).", "Together these used 5.5 vCPU-hours."]}}